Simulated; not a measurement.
{"formula": "Sc4InN3", "space_group": "P6_3/mmc", "property": "shifts of the vibrations at Γ with pressure", "method": {"name": "harmonic modes at Γ, from force constants by perturbation theory in r²SCAN, in cells with 2% less and more volume, with the shape and atoms relaxed", "program": "The DFT code, with our own scripts for the modes and their slopes", "known_error": "In our only test on a metal, Sb, the slope was nearly twice the measured one, while in 14 insulators without moments, half of 62 measured slopes, all under 10 cm⁻¹ per GPa, were met within 0.4."}, "notes": ["A Grüneisen parameter is −d ln ν/d ln V, and a slope is that times the frequency over the bulk modulus, both at zero pressure and 0 K.", "In our tests, two codes' Grüneisen parameters differed by up to 0.15 for lines above 170 cm⁻¹, and mostly by up to 0.4 for those from 90 to 150, and none under 90 was compared. For a line near 90 cm⁻¹ that pressure softens fast, they were −5.9 and −4.4.", "In our tests on 20 non-magnetic metals in r²SCAN, 1.5 times the k-points along each axis changed the highest line's Grüneisen parameter by 3% or less in 18, and by 10 and 14% in the other two.", "The k-points can move a metal's low modes far: in our tests a denser mesh raised one by half in one metal, and made a large imaginary one real in another."], "caution": "Some of these results are doubtful; see the notes after them.", "structure": {"cell": {"a": 3.224, "c": 25.209}, "sites": [["Sc", "4e", 0, 0, 0.1492], ["Sc", "4f", "1/3", "2/3", 0.0497], ["In", "2c", "1/3", "2/3", 0.25], ["N", "2a", 0, 0, 0], ["N", "4f", "1/3", "2/3", 0.605]], "relaxed_in": "r²SCAN", "starting_structure": "a calculated one from the Open Quantum Materials Database"}, "values": {"highest_mode_slope_cm-1_per_GPa": 4.5, "highest_mode_gruneisen_parameter": 1.08, "least_gruneisen_parameter_of_modes_from_50_cm-1": 1.03, "modes": [{"frequency_cm-1": 53, "symmetry": "E2u", "allowed_in": "neither Raman nor infrared", "gruneisen_parameter": 1.9, "slope_cm-1_per_GPa": 0.7, "kinetic_energy_and_motion": "Sc 81%, N 19%"}, {"frequency_cm-1": 55, "symmetry": "E2g", "allowed_in": "Raman", "gruneisen_parameter": 1.8, "slope_cm-1_per_GPa": 0.7, "kinetic_energy_and_motion": "In 88%"}, {"frequency_cm-1": 80, "symmetry": "E1u", "allowed_in": "infrared", "gruneisen_parameter": 2.2, "slope_cm-1_per_GPa": 1.2, "kinetic_energy_and_motion": "In 65%, Sc 29%"}, {"frequency_cm-1": 93, "symmetry": "B2u", "allowed_in": "neither Raman nor infrared", "gruneisen_parameter": 2.3, "slope_cm-1_per_GPa": 1.5, "kinetic_energy_and_motion": "Sc 83%, N 17%"}, {"frequency_cm-1": 96, "symmetry": "B1g", "allowed_in": "neither Raman nor infrared", "gruneisen_parameter": 1.5, "slope_cm-1_per_GPa": 1.0, "kinetic_energy_and_motion": "In 80%, Sc 17%"}, {"frequency_cm-1": 122, "symmetry": "E1g", "allowed_in": "Raman", "gruneisen_parameter": 1.5, "slope_cm-1_per_GPa": 1.3, "kinetic_energy_and_motion": "Sc 87%"}, {"frequency_cm-1": 125, "symmetry": "E2g", "allowed_in": "Raman", "gruneisen_parameter": 1.7, "slope_cm-1_per_GPa": 1.5, "kinetic_energy_and_motion": "Sc 77%"}, {"frequency_cm-1": 151, "symmetry": "A2u", "allowed_in": "infrared", "gruneisen_parameter": 2.2, "slope_cm-1_per_GPa": 2.3, "kinetic_energy_and_motion": "In 62%, Sc 32%"}, {"frequency_cm-1": 184, "symmetry": "E1u", "allowed_in": "infrared", "gruneisen_parameter": 1.57, "slope_cm-1_per_GPa": 2.0, "kinetic_energy_and_motion": "Sc 92%"}, {"frequency_cm-1": 185, "symmetry": "E2u", "allowed_in": "neither Raman nor infrared", "gruneisen_parameter": 1.54, "slope_cm-1_per_GPa": 2.0, "kinetic_energy_and_motion": "Sc 93%"}, {"frequency_cm-1": 204, "symmetry": "A1g", "allowed_in": "Raman", "gruneisen_parameter": 1.47, "slope_cm-1_per_GPa": 2.1, "kinetic_energy_and_motion": "Sc 88%"}, {"frequency_cm-1": 224, "symmetry": "B1g", "allowed_in": "neither Raman nor infrared", "gruneisen_parameter": 1.74, "slope_cm-1_per_GPa": 2.7, "kinetic_energy_and_motion": "Sc 71%, In 19%"}, {"frequency_cm-1": 228, "symmetry": "E2g", "allowed_in": "Raman", "gruneisen_parameter": 1.52, "slope_cm-1_per_GPa": 2.4, "kinetic_energy_and_motion": "Sc 100%"}, {"frequency_cm-1": 228, "symmetry": "E1g", "allowed_in": "Raman", "gruneisen_parameter": 1.51, "slope_cm-1_per_GPa": 2.4, "kinetic_energy_and_motion": "Sc 100%"}, {"frequency_cm-1": 304, "symmetry": "B2u", "allowed_in": "neither Raman nor infrared", "gruneisen_parameter": 1.56, "slope_cm-1_per_GPa": 3.4, "kinetic_energy_and_motion": "Sc 89%"}, {"frequency_cm-1": 309, "symmetry": "A2u", "allowed_in": "infrared", "gruneisen_parameter": 1.65, "slope_cm-1_per_GPa": 3.6, "kinetic_energy_and_motion": "Sc 84%"}, {"frequency_cm-1": 392, "symmetry": "A2u", "allowed_in": "infrared", "gruneisen_parameter": 1.42, "slope_cm-1_per_GPa": 3.9, "kinetic_energy_and_motion": "N 77%, Sc 23%; stretches Sc–N"}, {"frequency_cm-1": 397, "symmetry": "B2u", "allowed_in": "neither Raman nor infrared", "gruneisen_parameter": 1.43, "slope_cm-1_per_GPa": 4.0, "kinetic_energy_and_motion": "N 79%, Sc 21%; stretches Sc–N"}, {"frequency_cm-1": 418, "symmetry": "A1g", "allowed_in": "Raman", "gruneisen_parameter": 1.03, "slope_cm-1_per_GPa": 3.0, "kinetic_energy_and_motion": "Sc 100%"}, {"frequency_cm-1": 418, "symmetry": "B1g", "allowed_in": "neither Raman nor infrared", "gruneisen_parameter": 1.05, "slope_cm-1_per_GPa": 3.1, "kinetic_energy_and_motion": "Sc 100%"}, {"frequency_cm-1": 443, "symmetry": "E1u", "allowed_in": "infrared", "gruneisen_parameter": 1.45, "slope_cm-1_per_GPa": 4.5, "kinetic_energy_and_motion": "N 81%, Sc 19%; stretches Sc–N"}, {"frequency_cm-1": 444, "symmetry": "E2u", "allowed_in": "neither Raman nor infrared", "gruneisen_parameter": 1.44, "slope_cm-1_per_GPa": 4.5, "kinetic_energy_and_motion": "N 81%, Sc 19%; stretches Sc–N"}, {"frequency_cm-1": 449, "symmetry": "E2g", "allowed_in": "Raman", "gruneisen_parameter": 1.38, "slope_cm-1_per_GPa": 4.4, "kinetic_energy_and_motion": "N 86%; stretches Sc–N"}, {"frequency_cm-1": 450, "symmetry": "E1g", "allowed_in": "Raman", "gruneisen_parameter": 1.37, "slope_cm-1_per_GPa": 4.3, "kinetic_energy_and_motion": "N 87%; stretches Sc–N"}, {"frequency_cm-1": 469, "symmetry": "E1u", "allowed_in": "infrared", "gruneisen_parameter": 1.29, "slope_cm-1_per_GPa": 4.3, "kinetic_energy_and_motion": "N 93%; stretches Sc–N"}, {"frequency_cm-1": 469, "symmetry": "E2u", "allowed_in": "neither Raman nor infrared", "gruneisen_parameter": 1.29, "slope_cm-1_per_GPa": 4.2, "kinetic_energy_and_motion": "N 93%; stretches Sc–N"}, {"frequency_cm-1": 506, "symmetry": "B1g", "allowed_in": "neither Raman nor infrared", "gruneisen_parameter": 1.21, "slope_cm-1_per_GPa": 4.3, "kinetic_energy_and_motion": "N 87%; stretches Sc–N"}, {"frequency_cm-1": 519, "symmetry": "A1g", "allowed_in": "Raman", "gruneisen_parameter": 1.2, "slope_cm-1_per_GPa": 4.4, "kinetic_energy_and_motion": "N 88%; stretches Sc–N"}, {"frequency_cm-1": 582, "symmetry": "A2u", "allowed_in": "infrared", "gruneisen_parameter": 1.11, "slope_cm-1_per_GPa": 4.5, "kinetic_energy_and_motion": "N 93%; stretches Sc–N"}, {"frequency_cm-1": 587, "symmetry": "B2u", "allowed_in": "neither Raman nor infrared", "gruneisen_parameter": 1.08, "slope_cm-1_per_GPa": 4.5, "kinetic_energy_and_motion": "N 93%; stretches Sc–N"}], "bulk_modulus_GPa": 142, "percent_change_of_axes_for_1_percent_of_volume": {"a": 0.31, "c": 0.38}}, "ground_state": {"method": "r²SCAN", "program": "dft", "energy_above_hull_meV_per_atom": 0, "magnetic_order": "none"}, "notes_on_the_results": {"notes": ["If it's really a metal, free electrons largely hide the infrared lines.", "A separate calculation of its harmonic spectrum, by frozen waves, found no imaginary mode at its own wavevectors."]}, "run_times": {"this_property": ["r²SCAN relaxation in a fixed cell, 5 runs (16 atoms, 450 k-points): from 24 s (1 step) to 44 s (4 steps) on 16 vCPUs (Intel Xeon), summing to 2.8 min.", "r²SCAN DFPT Γ-point phonons with their ground state, 3 runs (16 atoms, 450 k-points): 7.1 to 22 min each on 16 vCPUs, summing to 42 min.", "Together these used 12 vCPU-hours."]}}